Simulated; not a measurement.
{"formula": "V3W6Cr2", "space_group": "C2/m", "property": "plasma frequency and Fermi velocity", "method": {"name": "r²SCAN", "program": "The DFT code and BoltzTraP2 26.3.1", "known_error": "In our tests on 28 metals, its plasma frequencies missed the measured ones by 13% in the median and were mostly too high, most of all in the magnets Fe and FeSn, at 1.7 and 2.6 times the measured."}, "notes": ["BoltzTraP2 interpolated the bands from 4163 irreducible k-points. The sums over the Fermi surface are at 300 K, without spin–orbit coupling. The plasma frequency is Drude's, unscreened. All electrons are taken to have one mean free path λ, which isn't calculated. Correlations that make electrons heavier are left out.", "These are the figures of the magnetic order that is given, and can change much with that order.", "The remaining notes are on the crystal's structure and ground state.", "r²SCAN puts the magnetic metals Cr, Fe and Co too low in energy beside many of their compounds, so one that has been made can seem unstable, most of all where that element is among its competing phases.", "r²SCAN can give a metal moments that are too large, or that the real one lacks, and can choose the wrong order."], "values": {"plasma_frequency_eV": 4.2, "rms_fermi_velocity_1e5_m_per_s": 4.9, "resistivity_times_mean_free_path_1e-16_ohm_m2": 15.0, "lowest_plasma_frequency_eV": 3.58, "highest_plasma_frequency_eV": 4.61, "resistivity_times_mean_free_path_along_best_axis_1e-16_ohm_m2": 12.9, "resistivity_times_mean_free_path_along_worst_axis_1e-16_ohm_m2": 19.9}, "structure": {"cell": {"a": 27.844, "b": 4.336, "c": 2.674, "beta": 94.03}, "sites": [["V", "2a", 0, 0, 0], ["V", "4i", 0.1802, 0, 0.4564], ["W", "4i", 0.0885, 0, 0.7279], ["W", "4i", 0.2732, 0, 0.1819], ["W", "4i", 0.3652, 0, 0.9063], ["Cr", "4i", 0.4577, 0, 0.6371]], "relaxed_in": "r²SCAN", "starting_structure": "a calculated one from the Alexandria database"}, "ground_state": {"method": "r²SCAN", "program": "dft", "energy_above_hull_meV_per_atom": 74, "magnetic_order": "antiferromagnetic"}, "notes_on_the_results": {"notes": ["The plasma frequency is 4.61 eV along c, 4.34 along b and 3.58 normal to the bc plane, with a root mean square of 4.20. On their own k-mesh, these sums have 0.41 states per eV and atom at the Fermi level.", "The resistivity times λ is 12.9 × 10⁻¹⁶ Ω m² along c, 13.8 along b and 19.9 normal to the bc plane, with a harmonic mean of 15.0."]}, "run_times": {"this_property": ["r²SCAN single point with band energies, 26 runs (22 atoms, 324 k-points, spin-polarised): from 54 s (bands at 283 k-points) to 6.9 min (bands at 320 k-points) on 16 vCPUs, summing to 58 min.", "BoltzTraP2, band interpolation and Boltzmann transport, 4 runs (22 atoms): from 5 s (24 bands, 85 irreducible k-points) to 14 s (26 bands, 1,412 irreducible k-points) on 4 vCPUs (AMD EPYC), summing to 32 s.", "BoltzTraP2, band interpolation and Boltzmann transport (22 atoms, 26 bands, 4,163 irreducible k-points): 56 s on 32 vCPUs (AMD EPYC).", "Together these used 16 vCPU-hours."]}}